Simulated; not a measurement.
{"formula": "SnSe2", "space_group": "P-3m1", "property": "spin–orbit splittings at the band edges", "method": {"name": "r²SCAN with spin–orbit coupling", "program": "dft", "known_error": "In our tests on 11 semiconductors with no atom heavier than tellurium, r²SCAN's split-off energies were typically 5% under the measured ones (in Carrier and Wei, arXiv:cond-mat/0403409), while its gaps are usually too narrow, and its spin splittings have had only one test against measurement (Sakano et al., arXiv:1205.3005)."}, "notes": ["The bands, and so the gap, were made self-consistent with spin–orbit coupling, with no atom moved.", "The crystal has an inversion, which with time reversal keeps every level twofold, so no band's spins are split.", "Coordinates of k are in the reciprocal axes of the conventional cell."], "caution": "The crystal's structure or ground state is in some doubt; see the notes after the results.", "structure": {"cell": {"a": 3.825, "c": 6.233}, "sites": [["Sn", "1a", 0, 0, 0], ["Se", "2d", "1/3", "2/3", 0.2529]], "relaxed_in": "r²SCAN+rVV10", "starting_structure": "a measured one from the Crystallography Open Database"}, "values": {"r²SCAN_gap_without_the_coupling_eV": 0.92, "r²SCAN_gap_with_the_coupling_eV": 0.86, "valence_top_at": "near k = (0.16, 0, 0.06)", "conduction_bottom_at": "near k = (0, 0.46, 0.34)", "valence_spin_splitting_meV": 0, "valence_spin_splitting_coefficient_α_eV_Å": 0, "conduction_spin_splitting_meV": 0, "conduction_spin_splitting_coefficient_α_eV_Å": 0}, "measured": ["The measured band gap is 1.2 eV, an indirect gap, at 300 K, by optical absorption, on a film about 10 μm thick, taken here to be of the form with space group P-3m1 (Kudrynskyi et al., Advanced Functional Materials, 2020).", "A measured gap includes the effects of vibrations and of spin–orbit coupling, which usually narrow it, and an optical one is lower again by the exciton's binding. Where the gap is indirect, a value that isn't said to be direct or indirect may be the lowest direct gap.", "Measured: band gap 1.0 eV.", "Measured: band gap 1.0 eV (n-type).", "Measured: band gap 1.0 eV (CdI2 type (C6), indirect)."], "ground_state": {"method": "r²SCAN+rVV10", "program": "dft", "energy_above_hull_meV_per_atom": 0, "magnetic_order": "none"}, "notes_on_the_results": {"notes": ["Without the coupling, neither edge is a threefold level that lies clear of the other bands, so no split-off energy is given.", "The remaining notes are on the crystal's structure and ground state.", "At its size, the gap in r²SCAN+rVV10 is typically 20 to 40% too narrow, by our tests, and can be under half the real one."]}, "run_times": {"this_property": ["r²SCAN single point, 2 runs (3 atoms): 3 s (144 k-points) and 3 s (576 k-points) on 4 vCPUs (AMD EPYC).", "r²SCAN single point with band energies, 3 runs (3 atoms, 320 k-points): from 4 s (bands at 59 k-points) to 10 s (bands at 192 k-points) on 4 vCPUs, summing to 19 s.", "r²SCAN+SOC single point with band energies (3 atoms, 240 k-points, with a search for the band edges): 74 s on 4 vCPUs (AMD EPYC).", "Together these used 6.6 vCPU-minutes."]}}